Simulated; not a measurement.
{"formula": "C12H11BrO4", "space_group": "P-1", "property": "refractive index and optical absorption", "method": {"name": "r²SCAN+rVV10 by independent particles, moved to HSE06's gap, without excitons, local fields, phonons or spin–orbit coupling", "program": "dft", "known_error": "In our tests on three crystals of molecules or rare-gas atoms the refractive index was 6 to 9% too high, partly because their relaxed cells are denser than the measured ones."}, "notes": ["Local fields, which are strong in a molecule or a molecular ion, would lower the index most along its bonds, and can halve the birefringence, though they hardly changed a carbonate's.", "The onsets rest on HSE06's gap, which is too narrow in such crystals, and leave out excitons, which lower a real edge and so take back much of that error, or reverse it. In our two tests, that gap lay 0.3 and 0.4 eV above the measured edge of absorption.", "The remaining notes are on the crystal's structure and ground state.", "In a crystal of molecules, the gap in r²SCAN+rVV10 was typically 35 to 45% narrower than by G₀W₀ in our tests."], "structure": {"cell": {"a": 6.396, "b": 8.841, "c": 9.649, "alpha": 92.96, "beta": 86.37, "gamma": 98.73}, "sites": [["C", "2i", 0.0202, 0.1658, 0.3542], ["C", "2i", 0.0321, 0.0448, 0.82], ["C", "2i", 0.0931, 0.9081, 0.757], ["C", "2i", 0.1343, 0.9008, 0.2322], ["C", "2i", 0.1865, 0.1059, 0.4075], ["C", "2i", 0.2047, 0.4249, 0.0575], ["C", "2i", 0.2403, 0.9724, 0.3445], ["C", "2i", 0.2675, 0.8557, 0.8182], ["C", "2i", 0.3797, 0.6523, 0.6479], ["C", "2i", 0.392, 0.7669, 0.2745], ["C", "2i", 0.3876, 0.7444, 0.7792], ["C", "2i", 0.4497, 0.2745, 0.1234], ["H", "2i", 0.0154, 0.7256, 0.6014], ["H", "2i", 0.0699, 0.3337, 0.0682], ["H", "2i", 0.1155, 0.1023, 0.9068], ["H", "2i", 0.1576, 0.5349, 0.0887], ["H", "2i", 0.2692, 0.1612, 0.4952], ["H", "2i", 0.2706, 0.4241, 0.9506], ["H", "2i", 0.3142, 0.9186, 0.914], ["H", "2i", 0.3246, 0.7108, 0.5643], ["H", "2i", 0.3622, 0.6588, 0.3278], ["H", "2i", 0.4711, 0.3875, 0.3827], ["H", "2i", 0.5414, 0.779, 0.2121], ["O", "2i", 0.2218, 0.7746, 0.1871], ["O", "2i", 0.3636, 0.4033, 0.1511], ["O", "2i", 0.3952, 0.893, 0.376], ["O", "2i", 0.397, 0.1858, 0.0269], ["Br", "2i", 0.1759, 0.454, 0.6582]], "relaxed_in": "r²SCAN+rVV10", "starting_structure": "a measured one from the Crystallography Open Database"}, "values": {"refractive_index_at_long_wavelengths": 1.87, "electronic_permittivity": 3.57, "refractive_index_at_589_nm": 2.01, "refractive_index_at_589_nm_by_polarisation": {"at 44° from c": 1.6, "at 50° from b": 1.92, "at 34° from a": 2.5}, "birefringence_at_long_wavelengths": 0.614, "birefringence_at_589_nm": 0.903, "abbe_number": 5.3, "onset_of_direct_absorption_at_1_per_μm_eV": 2.77, "onset_above_band_gap_eV": 0.0, "onset_of_direct_absorption_at_10_per_μm_eV": 2.85, "direct_absorption_at_589_nm_per_μm": 0, "efficiency_of_an_ideal_solar_cell_0.5_μm_thick_by_direct_absorption_percent": 7.4}, "ground_state": {"method": "r²SCAN+rVV10", "program": "dft", "energy_above_hull_meV_per_atom": 271, "magnetic_order": "none"}, "notes_on_the_results": {"notes": ["Every transition is moved up by 0.72 eV, which makes the least direct gap 2.77 eV, as in HSE06. That is also its band gap.", "The transition across r²SCAN+rVV10's least direct gap, at Γ, is weak: its Kane energy 2|p|²/m is 0.94 eV, as a mean over polarisations. The first transition at that point whose mean Kane energy is 1 eV or more lies 0.34 eV higher. But absorption is strong just above that gap, so the transition across the least direct gap doesn't describe the edge.", "Some polarisation reaches 1 per μm at 2.77 eV, and each has done so by 3.94 eV. But they don't all reach it at once until 4.37 eV.", "Up to 10 eV, the mean ε₂, smoothed by 0.1 eV, has 5 peaks, of which the lowest in energy and the most prominent are 4.1 at 3.1 eV, 2.2 at 5.0 eV, 1.8 at 5.8 eV and 1.9 at 6.5 eV.", "The mean indices, the absorption, its onsets and the efficiency are from n and k averaged over the three principal polarisations, whose permittivities are the eigenvalues of the complex tensor. The electronic permittivity is the mean of those eigenvalues in the static limit, and so needn't be the mean index squared.", "Sunlight (AM1.5G) offers 3.3 mA/cm² above the band gap of 2.77 eV, of which a film 500 nm thick on a mirror, with no reflection at its front, absorbs 3.2. With only the radiative loss of a perfect absorber with that gap, a film's efficiency would be 7.4%.", "The remaining notes are on the crystal's structure and ground state.", "Its volume ends 8% smaller than in the measured structure from which it began. The calculation leaves out thermal and zero-point expansion."]}, "run_times": {"this_property": ["HSE06 single point with band energies (56 atoms, 24 k-points, bands at 4 k-points): 58 s on 32 vCPUs (Intel Xeon).", "r²SCAN+rVV10 single point with independent-particle optics (56 atoms, 40 k-points, 223 bands, k·p interpolation between the k-points): 49 s on 16 vCPUs (Intel Xeon).", "r²SCAN+rVV10 single point with independent-particle optics (56 atoms, 40 k-points, 1 k-point for the optics, 72 empty bands): 19 s on 16 vCPUs (AMD EPYC).", "Together these used 49 vCPU-minutes."]}}